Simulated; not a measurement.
{"material": "amorphous Zr₅₂La₄₈ oxide", "family": "amorphous high-κ oxides", "design": {"base": "La", "second": "Zr", "second_percent": 52, "third": null, "third_percent": 0, "fourth": null, "fourth_percent": 0, "nitrogen": 0}, "nominal_atomic_percent": {"La": 17.39, "O": 63.77, "Zr": 18.84}, "method": "One cell of this glass, which learned potentials quenched from the melt and DFT then relaxed. One cell's values scatter about the glass's. Springs kept the hot anions from pairing. So fast a quench leaves more disorder than a real glass has, and the composition may really crystallise or unmix. VASP then calculated the cells in r²SCAN+rVV10 at one k-point, without spin. A cell counts as relaxed if no force is over 0.15 eV/Å. A learned potential proposes how the ions follow a strain or a field, and directions in which it slides are pinned. That can leave one cell's modulus a fifth too high. The moduli are Voigt's averages, an upper bound. Neighbours are counted within 1.32 times the cation's usual distance to its three nearest anions, and their means are over the cations. The mean bond length averages each kind of bond's median. The formation energy is from the elements' crystals and molecules, whose runs had their own cutoff and k-meshes, with no correction. The electrons' responses are plain r²SCAN's. The spectrum is of independent electrons on a finer mesh, with the empty bands raised by HSE06's shift. Tauc's line is fitted where α is 30,000 to 200,000 per cm, and no gap is given where it ends well below the cells' lowest transitions. The index is at 633 nm, from ε∞ in a finite field, with that spectrum's dispersion.", "check_against_measurements": {"summary": "Against measurements on dense films and bulk glasses of oxides and oxynitrides, this method's mean error, and its root-mean-square error in a change, were: density 1% low and 5% (45 cases); Young's modulus 18% low and 21% (29 cases); index 1% high and 3% (34 cases); dielectric constant κ 3% low and 37% (76 cases); Tauc gap 13% low and 23% (31 cases, and 1 with no value). Over amorphous materials of all sorts, they were 1% high and 2% for 50 bond lengths, and 1% high and 13% for 53 coordination numbers. No formation energy or thermal conductivity was compared.", "properties": {"density": {"bar": "met", "least_change_taken_as_resolved": "12%"}, "Young's modulus": {"bar": "missed, with an error in a change of 21% (23% among films), against a bar of 11% and 64% for predicting no change", "least_change_taken_as_resolved": "26%"}, "refractive index": {"bar": "missed, with an error in a change of 4.1% among films, against a bar of 3.5% and 19% for predicting no change", "least_change_taken_as_resolved": "7%"}, "dielectric constant κ": {"bar": "missed, with an error in a change of 37% (45% among films), against a bar of 15% and 90% for predicting no change", "least_change_taken_as_resolved": "57%"}, "Tauc gap": {"bar": "missed, with an error in a change of 23%, against a bar of 9% and 39% for predicting no change", "least_change_taken_as_resolved": "26%"}, "mean bond length": {"bar": "missed, with an error in a change of 2.7% among films, against a bar of 2% and 22% for predicting no change", "least_change_taken_as_resolved": "4%"}, "mean coordination number": {"bar": "missed, with an error in a change of 13% (15% among films), against a bar of 10% and 69% for predicting no change", "least_change_taken_as_resolved": "17%"}}}, "known_limit": "In the comparison with measurements, five of nine films with much La or Zr had a calculated κ of 1.6 to 1.8 times the measured one, though two of LaLuO₃ had a third too little. So a rise in κ that comes from adding either may not be real.", "atoms_in_the_cell": {"La": 18, "O": 65, "Zr": 19}, "density_g_per_cm3": 5.739, "youngs_modulus_gpa": 103.489, "mean_coordination": 6.486, "mean_bond_length_angstrom": 2.303, "formation_energy_ev_per_atom": -3.72, "bulk_modulus_gpa": 94.76, "shear_modulus_gpa": 39.26, "failures": [], "structure_from_the_learned_potential": {"cubic_cell_side_angstrom": 11.551, "positions_angstrom": {"La": [[2.037, 1.619, 6.738], [0.613, 10.496, 1.123], [0.366, 10.821, 8.998], [3.944, 9.28, 7.121], [6.319, 6.339, 0.807], [8.217, 8.737, 6.618], [9.485, 8.359, 11.235], [6.223, 5.962, 4.791], [2.488, 7.682, 10.388], [0.904, 5.778, 2.779], [8.07, 3.142, 6.427], [3.729, 0.193, 3.322], [8.445, 0.195, 3.584], [5.994, 2.921, 10.025], [5.829, 0.581, 6.287], [1.725, 2.495, 0.009], [6.65, 10.735, 0.788], [0.87, 9.034, 4.652]], "O": [[8.569, 0.809, 6.579], [7.734, 7.744, 4.544], [11.5, 4.813, 8.868], [0.275, 7.217, 11.124], [2.705, 6.319, 8.202], [10.708, 5.05, 1.351], [10.313, 3.646, 6.68], [5.693, 8.166, 5.886], [2.043, 4.045, 6.732], [4.051, 1.968, 5.208], [3.79, 0.317, 7.909], [10.516, 9.026, 1.892], [2.919, 5.224, 4.168], [6.641, 10.253, 7.896], [1.678, 3.434, 2.325], [1.992, 7.771, 2.958], [1.756, 4.806, 10.844], [9.385, 6.469, 7.075], [7.615, 9.603, 2.657], [9.72, 10.357, 7.819], [1.706, 0.24, 10.802], [11.218, 1.246, 7.583], [4.151, 4.143, 9.008], [4.483, 10.527, 5.085], [8.517, 6.829, 1.774], [4.022, 6.938, 0.53], [2.593, 8.07, 5.869], [10.982, 9.934, 10.723], [9.338, 6.079, 10.484], [7.882, 7.822, 8.848], [1.444, 2.484, 9.04], [10.981, 4.171, 3.903], [4.505, 5.652, 6.322], [8.887, 0.182, 1.175], [6.752, 1.541, 8.375], [10.52, 1.017, 4.409], [9.948, 9.743, 4.885], [9.481, 1.261, 9.829], [2.591, 9.288, 0.545], [6.823, 5.212, 7.3], [7.04, 4.726, 2.521], [1.595, 1.942, 4.377], [10.246, 6.617, 3.755], [7.335, 2.508, 0.429], [6.201, 0.685, 2.479], [2.472, 9.701, 9.079], [6.876, 8.361, 11.494], [0.836, 10.782, 6.357], [8.545, 4.869, 4.793], [11.433, 1.433, 1.394], [7.908, 10.423, 10.248], [0.611, 6.358, 5.395], [4.126, 1.65, 10.8], [10.885, 3.145, 10.88], [7.135, 10.556, 5.099], [5.057, 10.334, 10.501], [6.47, 5.41, 9.917], [5.345, 7.374, 3.015], [4.886, 7.758, 8.925], [8.733, 3.732, 8.798], [7.087, 2.243, 4.417], [4.805, 9.886, 2.438], [1.79, 10.623, 3.202], [4.575, 2.994, 2.528], [9.183, 2.82, 2.345]], "Zr": [[9.159, 4.97, 2.755], [9.145, 8.246, 3.126], [11.491, 2.362, 3.225], [11.196, 5.335, 10.92], [10.399, 5.404, 5.693], [2.508, 6.029, 6.086], [8.255, 0.085, 8.68], [10.638, 2.889, 8.75], [3.553, 11.474, 9.912], [3.119, 3.302, 3.876], [3.615, 8.273, 1.96], [9.423, 1.9, 0.43], [10.455, 11.473, 6.153], [6.575, 2.683, 2.471], [5.051, 5.79, 8.275], [6.002, 9.172, 4.112], [6.41, 9.002, 9.588], [8.306, 5.753, 8.761], [2.034, 4.418, 8.798]]}}, "structure_relaxed_by_dft": {"cubic_cell_side_angstrom": 11.512, "positions_angstrom": {"La": [[2.057, 1.59, 6.722], [0.598, 10.472, 1.102], [0.339, 10.693, 8.919], [3.947, 9.254, 7.095], [6.223, 6.353, 0.835], [8.192, 8.682, 6.599], [9.43, 8.307, 11.223], [6.192, 5.969, 4.786], [2.273, 7.702, 10.415], [0.895, 5.796, 2.477], [8.061, 3.178, 6.419], [3.732, 0.277, 3.296], [8.431, 0.23, 3.555], [5.909, 2.896, 10.013], [5.808, 0.629, 6.271], [1.753, 2.464, 11.499], [6.654, 10.735, 0.77], [0.883, 8.988, 4.63]], "O": [[8.577, 0.839, 6.577], [7.705, 7.723, 4.494], [11.464, 4.829, 8.836], [0.412, 6.834, 0.209], [2.691, 6.343, 8.175], [10.547, 4.707, 1.322], [10.318, 3.632, 6.649], [5.726, 8.154, 5.88], [2.04, 4.06, 6.627], [4.011, 1.982, 5.259], [3.759, 0.295, 7.945], [10.394, 9.099, 1.824], [2.791, 5.308, 4.101], [6.629, 10.212, 7.879], [1.702, 3.413, 2.305], [1.903, 7.812, 2.844], [1.765, 4.719, 10.769], [9.279, 6.396, 7.041], [7.594, 9.593, 2.65], [9.683, 10.297, 7.77], [1.576, 0.229, 10.704], [11.203, 1.205, 7.518], [4.115, 4.112, 8.944], [4.491, 10.528, 5.057], [8.525, 6.809, 1.752], [3.91, 6.956, 0.528], [2.695, 8.075, 5.711], [11.373, 9.3, 10.555], [9.39, 6.106, 10.422], [7.888, 7.794, 8.856], [1.425, 2.495, 8.93], [10.973, 4.205, 3.901], [4.47, 5.641, 6.29], [8.908, 0.179, 1.116], [6.732, 1.538, 8.377], [10.511, 1.006, 4.376], [9.923, 9.682, 4.839], [9.511, 1.202, 9.776], [2.663, 9.405, 0.461], [6.771, 5.179, 7.294], [6.978, 4.754, 2.516], [1.585, 1.938, 4.366], [10.3, 6.621, 3.694], [7.287, 2.481, 0.411], [6.194, 0.71, 2.482], [2.467, 9.638, 9.023], [6.832, 8.355, 11.491], [0.84, 10.694, 6.351], [8.518, 4.887, 4.774], [11.378, 1.446, 1.392], [7.971, 10.347, 10.211], [0.528, 6.572, 5.651], [4.021, 1.598, 10.852], [10.88, 3.077, 10.794], [7.139, 10.553, 5.094], [5.106, 10.355, 10.454], [6.42, 5.385, 9.918], [5.278, 7.398, 2.997], [4.892, 7.757, 8.878], [8.731, 3.718, 8.78], [7.005, 2.25, 4.478], [4.81, 9.917, 2.406], [1.812, 10.619, 3.101], [4.558, 2.993, 2.654], [9.01, 2.729, 2.431]], "Zr": [[9.104, 4.962, 2.756], [9.142, 8.242, 3.13], [11.462, 2.389, 3.212], [11.132, 5.188, 10.908], [10.405, 5.411, 5.667], [2.47, 6.067, 6.015], [8.23, 0.088, 8.637], [10.638, 2.845, 8.675], [3.485, 11.359, 9.928], [3.055, 3.358, 3.94], [3.577, 8.333, 1.938], [9.389, 1.935, 0.443], [10.426, 11.429, 6.102], [6.572, 2.698, 2.515], [5.001, 5.784, 8.251], [5.989, 9.193, 4.086], [6.399, 8.971, 9.565], [8.261, 5.729, 8.748], [2.016, 4.431, 8.719]]}}, "run_times": ["melt and quench on the learned potential PET-MAD-S 1.6 (with VASP's single points, to correct its pressure), 6 runs (97 to 102 atoms): 7,126 to 13,156 s each on 4 vCPUs (AMD EPYC).", "r²SCAN+rVV10 relaxation in VASP, 6 runs (97 to 102 atoms): 467 to 2,736 s each on 16 vCPUs (AMD EPYC, Intel Xeon).", "r²SCAN response to a field in VASP, 4 runs (97 to 102 atoms): 2,170 to 4,504 s each on 16 vCPUs (AMD EPYC, Intel Xeon).", "r²SCAN+rVV10 force constants in VASP, 4 runs (97 to 102 atoms): 768 to 1,934 s each on 16 vCPUs (AMD EPYC, Intel Xeon).", "r²SCAN+rVV10 elastic constants in VASP, 6 runs (97 to 102 atoms): 959 to 1,894 s each on 16 vCPUs (AMD EPYC, Intel Xeon).", "HSE06 levels in VASP, 4 runs (97 to 102 atoms): 360 to 800 s each on 16 vCPUs (AMD EPYC, Intel Xeon).", "r²SCAN optical spectrum in VASP, 4 runs (97 to 102 atoms): 772 to 1,690 s each on 16 vCPUs (AMD EPYC, Intel Xeon)."]}